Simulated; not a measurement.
{"formula": "MgHg4S5", "space_group": "I-4m2", "property": "large polarons", "method": {"name": "r²SCAN+rVV10, by Fröhlich's model and Feynman's solution of it, from the band masses, the Born charges and the vibrations at Γ, with the response to a field in r²SCAN", "program": "dft", "known_error": "In our tests on six simple semiconductors and halides, the electrons' coupling lay within 20% of the value that follows from measurements in five (listed by Devreese, arXiv:cond-mat/0004497) and was half of it in CuCl (whose measured phonon we took from memory), and holes, edges of d or f bands and compounds of Pb, Bi or Po weren't tested."}, "notes": ["Spin–orbit coupling is left out. Where an edge is made of the levels of Hg, other than s levels, it can change that carrier's mass severalfold, and the other values change with the mass.", "Masses are in electron masses, at the polar phonons' energy from each band edge, and α is the Fröhlich coupling. The model leaves out short-range forces, which can trap a carrier whatever its α.", "The remaining notes are on the crystal's structure and ground state.", "The ground state's two gaps alone don't show whether spin–orbit coupling has inverted the bands."], "caution": "Some of these results are doubtful; see the notes after them.", "values": {"electron_frohlich_coupling": 0.354, "electron_polaron_binding_meV": 10, "electron_polaron_mass_m_e": 0.073, "hole_frohlich_coupling": 1.03, "hole_polaron_binding_meV": 30, "hole_polaron_mass_m_e": 0.83, "mean_longitudinal_polar_phonon_meV": 28}, "structure": {"cell": {"a": 4.144, "c": 29.047}, "sites": [["Mg", "2a", 0, 0, 0], ["Hg", "4e", 0, 0, 0.1988], ["Hg", "4e", 0, 0, 0.4037], ["S", "2c", 0, 0.5, 0.25], ["S", "4f", 0, 0.5, 0.0448], ["S", "4f", 0, 0.5, 0.6476]], "relaxed_in": "r²SCAN+rVV10", "starting_structure": "a calculated one, made by putting other elements into a structure from the Materials Project or the Crystallography Open Database and relaxing it with the learned potential PET-OMat"}, "ground_state": {"method": "r²SCAN+rVV10", "program": "dft", "energy_above_hull_meV_per_atom": 50, "magnetic_order": "none"}, "notes_on_the_results": {"notes": ["ε∞ is 8.32 and ε₀ is 17.1, and 1/ε∞ − 1/ε₀, as a mean over directions, is 0.0615. The longitudinal polar modes that screen most lie between 19 and 45 meV.", "Electrons, at Γ: the conductivity mass is 0.069, and α uses ⟨√m⟩² = 0.065. Summed over the polar modes, α is 0.35, and with a mean phonon of 28 meV the length √(ħ/2mω) is 45.4 Å. The polaron is bound by 10.0 meV, and its mass is 0.073.", "Holes, at Γ: the conductivity mass is 0.67, and α uses ⟨√m⟩² = 0.56, over 2 bands. Summed over the polar modes, α is 1.03, and with a mean phonon of 28 meV the length √(ħ/2mω) is 15.5 Å. The polaron is bound by 29.7 meV, and its mass is 0.83. With the band's anisotropy, the coupling adds to the polaron's mass, to first order, as α = 1.17 would in a round band. By direction and band, the masses run from about 0.058 to 2.7 or more, so one mass stands for them only roughly. The band is no ellipsoid, and by a rough estimate its warping could change the polaron's mass by a tenth to a fifth.", "Each band within 0.12 eV of an edge is calculated out to 0.4 Å⁻¹ from it, and interpolated smoothly between the calculated directions. The conductivity mass is from the carriers' mean squared speed in those bands, by Boltzmann's weights. Their kT is set to two fifths of the phonons' energy, so that a parabolic band's current would be carried at that energy.", "For the coupling and the range of masses, a band is taken as a parabola in each direction, which understates α and the polaron's mass where it flattens further out. Where it doesn't reach the phonons' energy, the parabola is fitted where it comes nearest to that, and is rough. In the coupling, a split-off band counts by its Boltzmann factor at 300 K, or is left out if it's over 0.04 eV away and flat in some direction. A polaron's mass is the conductivity mass times the factor that Feynman's whole solution gives for the ellipsoid that best fits its band.", "The lowest vibration at Γ, at 15 cm⁻¹, is too near zero to tell whether the crystal would distort.", "With so narrow a calculated gap, ε∞ and a light band's mass can be far off, and the polarons' values with them.", "Spin–orbit coupling may invert the bands, and these values, which leave it out, could then be far off.", "The remaining notes are on the crystal's structure and ground state.", "In r²SCAN+rVV10, a gap as narrow as this crystal's is often half the real one, or less."]}, "run_times": {"this_property": ["r²SCAN+rVV10 finite-difference Γ-point phonons with their ground state (10 atoms, 243 k-points): 2.6 min on 16 vCPUs (AMD EPYC).", "r²SCAN DFPT permittivity and Born charges with their ground state (10 atoms, 243 k-points, 243-point k-mesh for the density and further k-points of its own for the field's response): 5 s on one H100 GPU.", "r²SCAN+rVV10 single point with band energies (10 atoms, 128 k-points, bands at 49 k-points): 9 s on 16 vCPUs (AMD EPYC).", "Together these used 44 vCPU-minutes and 5 s of an H100."]}}